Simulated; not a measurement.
{"material": "monolayer PtS₂ on Rh(111)", "family": "contacts to monolayer semiconductors", "design": {"channel": "PtS2", "contact": "Rh", "face": null}, "system": "monolayer PtS₂ on Rh(111)", "channel": "PtS₂", "contact": "Rh", "contact_structure": "fcc", "contact_face": "(111)", "method": "One unstrained sheet on a slab of the contact, relaxed in r²SCAN+rVV10 by our DFT code, with 0.1 eV of Gaussian smearing, from a structure that the learned potential PET-MAD had chosen and relaxed. The free sheet's HSE06 band edges, with spin–orbit shifts from r²SCAN in VASP, are placed by the electrostatic potential at the sheet's innermost atoms. The values are the cells' weighted mean.", "check_against_measurements": {"summary": "Against published spectra of 18 monolayers on clean conductors (such as those of Bruix et al.), hole barriers were 0.20 eV off (root mean square, and 0.64 at worst), and the change from one channel to another 0.13 eV off, while three monolayer transistors' electron barriers (Xing et al. and Liu et al.) were 0.16 to 0.63 eV under the calculated ones. The change from one contact to another is much less sure: in those spectra it was 0.23 eV off, no better than predicting no change (0.20), and in devices, mostly of thicker flakes that were calculated as one sheet, it was 0.34 eV off against 0.42, a gain that rests on one laboratory's series, with only 5 of 14 large calculated changes measured at half their size or more. One more measured contact gave no result, as its relaxation didn't settle. A later comparison, with one spectrum each of MoSSe, WSSe, PtTe₂, phosphorene, arsenene and PbI₂ (such as that of Sakano et al.), was worse: their hole barriers were 0.38 eV off (0.73 for phosphorene), and a change of channel 0.41 eV, against 0.73 for predicting none. Beyond those, only the dichalcogenides of Mo and W, PtSe₂, InSe and GaSe were compared. The other properties, the metallic compounds and most of the other contacts weren't.", "properties": {"electron barrier": {"bar": "missed, with an error of 0.23 eV in a change of contact in spectra, against 0.20 for predicting no change, though it met the bar in devices and, over all the spectra, for a change of channel", "least_change_taken_as_resolved": "0.45 eV"}, "hole barrier": {"bar": "missed, with an error of 0.23 eV in a change of contact in spectra, against 0.20 for predicting no change, though it met the bar in devices and, over all the spectra, for a change of channel", "least_change_taken_as_resolved": "0.45 eV"}}, "failed": {"a barrier's change between two contacts, against spectra": "an error in a change of 0.23 eV, against a bar of 0.40 and 0.20 for predicting no change, though it beat that against devices"}}, "limits": "This is an ideal, clean and static contact to an undoped sheet, unlike a metal that is evaporated straight onto one. The free sheet's edges are moved rigidly, which leaves out the contact's screening of the gap and the mixing of their states. Barriers read from transistors can be far lower. Only pure Fe, Co and Ni have spin, and no charge density wave is looked for, though a contact's free top layer can relax into one. The sheet can shift one thin slab's work function by up to about 0.3 eV.", "caution": "Some of these results are doubtful; see the notes after them.", "definitions": "The electron barrier is the sheet's conduction edge less the Fermi level, and the hole barrier the Fermi level less its valence edge. The spacing is between the two facing planes of atoms. The work of separation parts the two without letting either relax.", "free_sheet": {"structure": "1T", "lattice_A": [3.523, 3.523], "ionisation_energy_eV": 6.964, "electron_affinity_eV": 4.313}, "values": {"electron_barrier_eV": 1.28, "hole_barrier_eV": 1.37, "work_function_of_slab_underside_eV": 5.232, "vacuum_level_change_on_adding_sheet_eV": 0.19, "rigid_work_of_separation_J_per_m2": 2.015, "spacing_between_outer_planes_A": 2.037}, "cells": [{"contact_thickness": "4 planes", "contact_strains": [-0.0055, -0.0055], "area_A2": 43.0, "weight": 0.5, "values": {"electron_barrier_eV": 1.279, "hole_barrier_eV": 1.371, "work_function_of_slab_underside_eV": 5.198, "vacuum_level_change_on_adding_sheet_eV": 0.225, "rigid_work_of_separation_J_per_m2": 2.027, "spacing_between_outer_planes_A": 2.032}, "largest_force_eV_per_A": 0.029, "structure_from_learned_potential": {"cell_A": [[7.047, 0.0, 0.0], [-3.523, 6.103, 0.0], [0.0, 0.0, 25.173]], "symbols": ["Pt", "S", "S", "Pt", "S", "S", "Pt", "S", "S", "Pt", "S", "S", "Rh", "Rh", "Rh", "Rh", "Rh", "Rh", "Rh", "Rh", "Rh", "Rh", "Rh", "Rh", "Rh", "Rh", "Rh", "Rh", "Rh", "Rh", "Rh", "Rh", "Rh", "Rh", "Rh", "Rh", "Rh", "Rh", "Rh", "Rh"], "positions_A": [[-0.25, 0.715, 16.902], [-0.23, 2.775, 18.171], [1.433, 1.765, 15.569], [-1.991, 3.787, 16.9], [-2.009, 5.817, 18.149], [-0.195, 4.865, 15.571], [3.266, 0.744, 16.902], [3.264, 2.778, 18.171], [5.037, 1.748, 15.736], [1.516, 3.784, 16.884], [1.514, 5.8, 18.173], [3.305, 4.728, 15.57], [-0.019, -0.024, 13.556], [2.504, 0.903, 13.559], [0.516, 2.6, 13.525], [-1.48, 4.357, 13.558], [5.034, 1.746, 13.541], [3.028, 3.508, 13.528], [0.986, 5.231, 13.528], [2.517, 4.94, 11.334], [-2.013, 5.812, 11.334], [-0.503, 1.453, 11.334], [4.53, 3.196, 11.334], [4.027, 0.581, 11.334], [2.013, 2.325, 11.334], [0.0, 4.068, 11.334], [1.51, 3.778, 9.16], [4.027, 4.65, 9.16], [5.537, 0.291, 9.16], [3.523, 2.034, 9.16], [-0.503, 5.521, 9.16], [1.007, 1.162, 9.16], [-1.007, 2.906, 9.16], [0.503, 2.615, 7.0], [3.02, 3.487, 7.0], [1.007, 5.231, 7.0], [2.517, 0.872, 7.0], [-1.51, 4.359, 7.0], [3.523, 6.102, 7.0], [5.033, 1.744, 7.0]]}, "structure_after_dft": {"cell_A": [[7.047, 0.0, 0.0], [-3.523, 6.103, 0.0], [0.0, 0.0, 25.173]], "symbols": ["Pt", "S", "S", "Pt", "S", "S", "Pt", "S", "S", "Pt", "S", "S", "Rh", "Rh", "Rh", "Rh", "Rh", "Rh", "Rh", "Rh", "Rh", "Rh", "Rh", "Rh", "Rh", "Rh", "Rh", "Rh", "Rh", "Rh", "Rh", "Rh", "Rh", "Rh", "Rh", "Rh", "Rh", "Rh", "Rh", "Rh"], "positions_A": [[-0.256, 0.698, 16.873], [-0.226, 2.773, 18.127], [1.43, 1.761, 15.523], [-1.983, 3.789, 16.872], [-2.012, 5.813, 18.108], [-0.196, 4.86, 15.522], [3.25, 0.749, 16.874], [3.253, 2.779, 18.127], [5.034, 1.745, 15.728], [1.511, 3.78, 16.844], [1.508, 5.788, 18.126], [3.3, 4.718, 15.522], [-0.021, -0.021, 13.557], [2.509, 0.9, 13.557], [0.514, 2.595, 13.526], [-1.482, 4.351, 13.558], [5.033, 1.743, 13.54], [3.032, 3.506, 13.526], [0.984, 5.231, 13.525], [2.517, 4.94, 11.334], [-2.013, 5.812, 11.334], [-0.503, 1.453, 11.334], [4.53, 3.196, 11.334], [4.027, 0.581, 11.334], [2.013, 2.325, 11.334], [0.0, 4.068, 11.334], [1.51, 3.778, 9.177], [4.027, 4.65, 9.177], [5.537, 0.291, 9.177], [3.523, 2.034, 9.177], [-0.503, 5.521, 9.177], [1.007, 1.162, 9.177], [-1.007, 2.906, 9.177], [0.503, 2.615, 7.023], [3.02, 3.487, 7.023], [1.007, 5.231, 7.023], [2.517, 0.872, 7.023], [-1.51, 4.359, 7.023], [3.523, 6.102, 7.023], [5.033, 1.744, 7.023]]}}, {"contact_thickness": "5 planes", "contact_strains": [-0.0055, -0.0055], "area_A2": 43.0, "weight": 0.5, "values": {"electron_barrier_eV": 1.281, "hole_barrier_eV": 1.37, "work_function_of_slab_underside_eV": 5.266, "vacuum_level_change_on_adding_sheet_eV": 0.155, "rigid_work_of_separation_J_per_m2": 2.003, "spacing_between_outer_planes_A": 2.043}, "largest_force_eV_per_A": 0.038, "structure_from_learned_potential": {"cell_A": [[7.047, 0.0, 0.0], [-3.523, 6.103, 0.0], [0.0, 0.0, 27.382]], "symbols": ["Pt", "S", "S", "Pt", "S", "S", "Pt", "S", "S", "Pt", "S", "S", "Rh", "Rh", "Rh", "Rh", "Rh", "Rh", "Rh", "Rh", "Rh", "Rh", "Rh", "Rh", "Rh", "Rh", "Rh", "Rh", "Rh", "Rh", "Rh", "Rh", "Rh", "Rh", "Rh", "Rh", "Rh", "Rh", "Rh", "Rh", "Rh", "Rh", "Rh", "Rh", "Rh", "Rh", "Rh"], "positions_A": [[-0.25, 0.713, 19.11], [-0.23, 2.772, 20.38], [1.432, 1.763, 17.776], [-1.991, 3.784, 19.109], [-2.009, 5.816, 20.358], [-0.194, 4.864, 17.779], [3.266, 0.742, 19.111], [3.264, 2.776, 20.38], [5.037, 1.747, 17.944], [1.516, 3.782, 19.092], [1.514, 5.798, 20.382], [3.305, 4.725, 17.778], [-0.021, -0.025, 15.764], [2.503, 0.903, 15.767], [0.515, 2.599, 15.732], [-1.48, 4.356, 15.766], [5.033, 1.745, 15.751], [3.026, 3.507, 15.735], [0.985, 5.229, 15.736], [2.517, 4.94, 13.55], [-2.013, 5.812, 13.55], [-0.503, 1.453, 13.55], [4.53, 3.196, 13.55], [4.027, 0.581, 13.55], [2.013, 2.325, 13.55], [0.0, 4.068, 13.55], [1.51, 3.778, 11.346], [4.027, 4.65, 11.346], [5.537, 0.291, 11.346], [3.523, 2.034, 11.346], [-0.503, 5.521, 11.346], [1.007, 1.162, 11.346], [-1.007, 2.906, 11.346], [0.503, 2.615, 9.158], [3.02, 3.487, 9.158], [1.007, 5.231, 9.158], [2.517, 0.872, 9.158], [-1.51, 4.359, 9.158], [3.523, 6.102, 9.158], [5.033, 1.744, 9.158], [-0.503, 1.453, 7.0], [2.013, 2.325, 7.0], [0.0, 4.068, 7.0], [-2.013, 5.812, 7.0], [4.53, 3.196, 7.0], [2.517, 4.94, 7.0], [4.027, 0.581, 7.0]]}, "structure_after_dft": {"cell_A": [[7.047, 0.0, 0.0], [-3.523, 6.103, 0.0], [0.0, 0.0, 27.382]], "symbols": ["Pt", "S", "S", "Pt", "S", "S", "Pt", "S", "S", "Pt", "S", "S", "Rh", "Rh", "Rh", "Rh", "Rh", "Rh", "Rh", "Rh", "Rh", "Rh", "Rh", "Rh", "Rh", "Rh", "Rh", "Rh", "Rh", "Rh", "Rh", "Rh", "Rh", "Rh", "Rh", "Rh", "Rh", "Rh", "Rh", "Rh", "Rh", "Rh", "Rh", "Rh", "Rh", "Rh", "Rh"], "positions_A": [[-0.256, 0.697, 19.082], [-0.23, 2.767, 20.337], [1.43, 1.761, 17.734], [-1.983, 3.788, 19.082], [-2.012, 5.812, 20.319], [-0.195, 4.858, 17.734], [3.25, 0.747, 19.083], [3.258, 2.777, 20.337], [5.034, 1.744, 17.935], [1.511, 3.778, 19.06], [1.506, 5.791, 20.337], [3.299, 4.716, 17.733], [-0.022, -0.017, 15.75], [2.513, 0.9, 15.75], [0.517, 2.594, 15.731], [-1.484, 4.348, 15.75], [5.033, 1.744, 15.747], [3.031, 3.509, 15.731], [0.982, 5.229, 15.731], [2.517, 4.94, 13.54], [-2.013, 5.812, 13.54], [-0.503, 1.453, 13.54], [4.53, 3.196, 13.54], [4.027, 0.581, 13.54], [2.013, 2.325, 13.54], [0.0, 4.068, 13.54], [1.51, 3.778, 11.357], [4.027, 4.65, 11.357], [5.537, 0.291, 11.357], [3.523, 2.034, 11.357], [-0.503, 5.521, 11.357], [1.007, 1.162, 11.357], [-1.007, 2.906, 11.357], [0.503, 2.615, 9.18], [3.02, 3.487, 9.18], [1.007, 5.231, 9.18], [2.517, 0.872, 9.18], [-1.51, 4.359, 9.18], [3.523, 6.102, 9.18], [5.033, 1.744, 9.18], [-0.503, 1.453, 7.024], [2.013, 2.325, 7.024], [0.0, 4.068, 7.024], [-2.013, 5.812, 7.024], [4.53, 3.196, 7.024], [2.517, 4.94, 7.024], [4.027, 0.581, 7.024]]}}], "notes_on_the_results": {"notes": ["the sheet is bound by over 2 J/m², so mixed states probably fill its gap, and the barriers only say where the free sheet's edges would lie"]}, "run_times": ["starting structure from the learned potential PET-MAD, 2 runs (40 to 47 atoms): 34 to 37 s each on 16 vCPUs (AMD EPYC).", "r²SCAN+rVV10 relaxation in our DFT code, 2 runs (40 to 47 atoms): 74 to 86 s each on 16 vCPUs (AMD EPYC).", "r²SCAN+rVV10 single point in our DFT code, 2 runs (40 to 47 atoms): 99 to 199 s each on 16 vCPUs (AMD EPYC).", "r²SCAN+rVV10 single points on the whole and its two parts in our DFT code, 2 runs (40 to 47 atoms): 79 to 91 s each on 16 vCPUs (AMD EPYC, Intel Xeon)."]}